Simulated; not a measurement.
{"formula": "Y4BiAs2Se", "space_group": "P2/m", "property": "optical response and colour of a metal", "method": {"name": "r²SCAN+rVV10", "program": "dft", "known_error": "In our tests on 21 metals, its reflectance near 633 nm missed the measured one by 4 percentage points in the median, but by 19 to 28 in copper, TiN and AuAl₂, and in an earlier test by 38 in VN."}, "notes": ["The spectrum is that of independent particles, without local fields or spin–orbit coupling. The free electrons' damping isn't calculated, but taken as 0.1 eV. The transitions between bands are smeared by 0.1 eV, and their lifetimes, which would smooth peaks and dips, are left out.", "A reflectance is a flat surface's at normal incidence, and the colour is that of its mirror reflection in daylight. They and ε are means over polarisations. The film is free-standing and has that mean ε, and the sunlight is AM1.5G. The sphere is far smaller than the wavelength, and a value for a range is a mean over photon energy.", "The lowest plasmon is taken as the first energy at which ε₁ rises through zero with an ε₂ under 2, or under 5 if that zero is sharp. The strongest peak of energy loss can lie far higher."], "structure": {"cell": {"a": 7.226, "b": 4.169, "c": 7.284, "beta": 109.26}, "sites": [["Y", "2m", 0.2489, 0, 0.734], ["Y", "2n", 0.2611, 0.5, 0.269], ["Bi", "1a", 0, 0, 0], ["As", "1f", 0, 0.5, 0.5], ["As", "1g", 0.5, 0, 0.5], ["Se", "1e", 0.5, 0.5, 0]], "relaxed_in": "r²SCAN+rVV10", "starting_structure": "a calculated one from the Alexandria database"}, "values": {"unscreened_plasma_energy_of_free_electrons_eV": 3.59, "least_unscreened_plasma_energy_over_polarisations_eV": 3.45, "polarisation_of_plasmon_and_onset": "none, as they are those of the mean ε", "lowest_plasmon_eV": 1.0, "interband_onset_eV": null, "width_of_clear_window_above_plasmon_eV": 0.0, "reflectance_percent": {"450 nm": 34, "550 nm": 32, "633 nm": 31, "650 nm": 31}, "permittivity_at_633_nm": {"ε1": 8.5, "ε2": 6.8}, "interband_ε2": {"0.5 eV": 3.7, "0.75 eV": 1.1, "1 eV": 1.6, "1.25 eV": 2.7, "1.5 eV": 4.7, "2 eV": 6.8, "3 eV": 9.9, "5 eV": 9.2}, "colour_CIELAB": {"L*": 63, "a*": 1, "b*": -2, "C*": 2}, "sunlight_absorbed_by_an_opaque_piece_percent": 64, "daylight_through_a_10_nm_film_percent": 47, "width_of_hyperbolic_range_eV": 0.0, "absorption_of_a_small_sphere_in_water_um2_per_um3": {"400 to 700 nm": 10, "700 to 1350 nm": 8.1}, "mean_interband_ε2_from_800_to_2500_nm": 2.4}, "ground_state": {"method": "r²SCAN+rVV10", "program": "dft", "energy_above_hull_meV_per_atom": 36, "magnetic_order": "none"}, "notes_on_the_results": {"notes": ["The free electrons' plasma energy is 3.59 eV (3.7 along a, 3.6 along b and 3.5 perpendicular to the ab plane). With the transitions between bands, the lowest plasmon lies at 1.00 eV, where the mean ε₁ rises through zero and ε₂, with the free electrons' part, is 2.9. With such a loss a zero counts only if its width is under a fifth of its energy, and this one's width is 0.19 eV, which depends on the assumed damping.", "Up to 8 eV, the mean ε₂ of the transitions between bands has a local peak of 10 at 3.5 eV. It is already over 1 at 0.3 eV, the lowest energy that is looked at, so no onset is given. It is over 1 at the plasmon, so no clear window, in which it would stay under 1, opens there.", "At 633 nm, depending on the polarisation, the reflectance runs from 29 to 34%, a contrast of 5 points.", "Between 0.5 and 5 eV, a small sphere of it in water absorbs with its most prominent peak at 0.90 eV, where its cross-section for each volume is 30 μm² per μm³ and ε is −2.3 + 2.3i for the polarisation that absorbs most. By 5 eV that cross-section has risen further, to 42. The sphere's plasmon needs ε₁ near −3.5 and a small ε₂.", "From 5.47 eV to 6.14 eV, ε₁ is negative for one polarisation and positive for another, and that is the widest of several such stretches. But to count as hyperbolic it has to be larger in size than ε₂ in both, and no such range is 0.05 eV wide. Within that stretch it comes nearest at 5.72 eV, where ε is −0.55 + 8.3i nearly perpendicular to the ab plane and 0.61 + 9.0i along b."]}, "run_times": {"this_property": ["r²SCAN+rVV10 single point with independent-particle optics (8 atoms, 288 k-points, 72-point k-mesh for the optics, 132 bands, k·p interpolation between the k-points): 31 s on 16 vCPUs (AMD EPYC)."]}}